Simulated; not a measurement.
{"material": "amorphous Hf₅₅La₃₆Si₉ oxide", "family": "amorphous high-κ oxides", "design": {"base": "Hf", "second": "Si", "second_percent": 9, "third": "La", "third_percent": 36, "fourth": null, "fourth_percent": 0, "nitrogen": 0}, "nominal_atomic_percent": {"Hf": 19.5, "La": 12.77, "O": 64.54, "Si": 3.19}, "method": "One cell of this glass, which learned potentials quenched from the melt and DFT then relaxed. One cell's values scatter about the glass's. Springs kept the hot anions from pairing. So fast a quench leaves more disorder than a real glass has, and the composition may really crystallise or unmix. VASP then calculated the cells in r²SCAN+rVV10 at one k-point, without spin. A cell counts as relaxed if no force is over 0.15 eV/Å. A learned potential proposes how the ions follow a strain or a field, and directions in which it slides are pinned. That can leave one cell's modulus a fifth too high. The moduli are Voigt's averages, an upper bound. Neighbours are counted within 1.32 times the cation's usual distance to its three nearest anions, and their means are over the cations. The mean bond length averages each kind of bond's median. The formation energy is from the elements' crystals and molecules, whose runs had their own cutoff and k-meshes, with no correction. The electrons' responses are plain r²SCAN's. The spectrum is of independent electrons on a finer mesh, with the empty bands raised by HSE06's shift. Tauc's line is fitted where α is 30,000 to 200,000 per cm, and no gap is given where it ends well below the cells' lowest transitions. The index is at 633 nm, from ε∞ in a finite field, with that spectrum's dispersion.", "check_against_measurements": {"summary": "Against measurements on dense films and bulk glasses of oxides and oxynitrides, this method's mean error, and its root-mean-square error in a change, were: density 1% low and 5% (45 cases); Young's modulus 18% low and 21% (29 cases); index 1% high and 3% (34 cases); dielectric constant κ 3% low and 37% (76 cases); Tauc gap 13% low and 23% (31 cases, and 1 with no value). Over amorphous materials of all sorts, they were 1% high and 2% for 50 bond lengths, and 1% high and 13% for 53 coordination numbers. No formation energy or thermal conductivity was compared.", "properties": {"density": {"bar": "met", "least_change_taken_as_resolved": "12%"}, "Young's modulus": {"bar": "missed, with an error in a change of 21% (23% among films), against a bar of 11% and 64% for predicting no change", "least_change_taken_as_resolved": "26%"}, "refractive index": {"bar": "missed, with an error in a change of 4.1% among films, against a bar of 3.5% and 19% for predicting no change", "least_change_taken_as_resolved": "7%"}, "dielectric constant κ": {"bar": "missed, with an error in a change of 37% (45% among films), against a bar of 15% and 90% for predicting no change", "least_change_taken_as_resolved": "57%"}, "Tauc gap": {"bar": "missed, with an error in a change of 23%, against a bar of 9% and 39% for predicting no change", "least_change_taken_as_resolved": "26%"}, "mean bond length": {"bar": "missed, with an error in a change of 2.7% among films, against a bar of 2% and 22% for predicting no change", "least_change_taken_as_resolved": "4%"}, "mean coordination number": {"bar": "missed, with an error in a change of 13% (15% among films), against a bar of 10% and 69% for predicting no change", "least_change_taken_as_resolved": "17%"}}}, "known_limit": "In the comparison with measurements, five of nine films with much La or Zr had a calculated κ of 1.6 to 1.8 times the measured one, though two of LaLuO₃ had a third too little. So a rise in κ that comes from adding either may not be real.", "atoms_in_the_cell": {"Hf": 19, "La": 12, "O": 64, "Si": 4}, "density_g_per_cm3": 7.535, "youngs_modulus_gpa": 103.059, "mean_coordination": 6.371, "mean_bond_length_angstrom": 2.24, "formation_energy_ev_per_atom": -3.678, "static_dielectric_constant": 18.783, "refractive_index": 2.015, "tauc_gap_ev": 5.623, "bulk_modulus_gpa": 109.372, "shear_modulus_gpa": 38.37, "electronic_dielectric_constant": 3.95, "hse06_gap_between_levels_at_gamma_ev": 5.526, "failures": [], "structure_from_the_learned_potential": {"cubic_cell_side_angstrom": 11.129, "positions_angstrom": {"Hf": [[0.385, 9.415, 7.45], [2.021, 7.224, 9.385], [4.914, 2.616, 3.838], [10.247, 8.617, 0.278], [10.519, 0.42, 1.764], [10.451, 3.088, 6.603], [7.217, 2.32, 8.583], [5.165, 7.418, 8.237], [3.922, 10.301, 7.768], [2.158, 10.091, 0.169], [5.273, 6.314, 3.121], [0.152, 6.392, 6.142], [4.344, 10.237, 3.407], [2.168, 4.506, 4.338], [8.896, 3.543, 0.158], [5.871, 4.576, 6.128], [7.592, 9.611, 9.194], [7.487, 7.565, 5.689], [9.03, 0.147, 6.745]], "La": [[2.491, 2.564, 1.255], [2.935, 3.983, 7.759], [6.809, 1.163, 1.064], [8.859, 5.344, 3.758], [11.043, 9.071, 3.803], [0.328, 5.738, 1.377], [8.578, 6.165, 8.666], [5.495, 4.625, 10.546], [1.896, 0.884, 5.108], [10.834, 0.882, 9.614], [3.247, 7.87, 5.414], [5.296, 8.552, 0.448]], "O": [[3.812, 10.347, 1.485], [7.352, 0.171, 8.027], [9.438, 4.75, 1.693], [0.962, 8.223, 5.745], [0.57, 7.369, 10.844], [5.728, 1.715, 9.953], [4.747, 2.312, 1.851], [7.753, 9.489, 5.117], [5.331, 6.674, 6.321], [2.017, 10.535, 7.076], [0.361, 7.444, 8.061], [0.365, 3.302, 11.121], [6.907, 10.099, 10.992], [4.385, 0.809, 4.484], [2.793, 2.657, 3.639], [9.776, 10.584, 0.092], [8.193, 0.707, 4.85], [3.791, 6.03, 8.932], [3.429, 2.891, 10.009], [1.543, 5.196, 9.596], [5.394, 9.31, 8.992], [0.351, 0.493, 3.499], [7.103, 6.948, 3.805], [4.051, 1.285, 7.905], [7.305, 8.101, 7.675], [10.021, 7.612, 1.982], [4.672, 9.645, 6.135], [10.83, 1.095, 7.059], [1.071, 0.772, 0.521], [0.976, 9.809, 9.571], [3.179, 8.3, 7.973], [6.526, 2.659, 5.638], [10.21, 5.004, 7.119], [3.952, 3.84, 5.575], [7.053, 3.535, 0.75], [9.464, 7.233, 5.389], [5.252, 6.233, 1.188], [5.889, 4.576, 3.974], [6.46, 10.61, 3.003], [4.795, 8.289, 3.268], [5.573, 3.828, 7.976], [0.362, 3.147, 8.515], [3.45, 0.156, 10.074], [2.517, 9.819, 4.095], [7.006, 2.245, 3.239], [3.448, 6.035, 3.915], [0.671, 9.57, 1.489], [10.064, 4.998, 10.101], [2.042, 5.684, 6.279], [7.683, 4.142, 9.457], [0.272, 5.59, 4.211], [8.624, 1.848, 9.972], [7.642, 5.526, 6.28], [9.087, 10.371, 2.872], [1.967, 4.552, 2.253], [8.646, 2.227, 7.175], [9.33, 1.925, 1.392], [3.095, 8.315, 10.779], [6.27, 6.7, 9.723], [10.382, 10.05, 5.851], [8.792, 8.127, 10.079], [9.136, 3.166, 4.811], [1.093, 3.174, 5.682], [9.631, 10.099, 8.327]], "Si": [[7.767, 2.291, 4.645], [7.813, 10.494, 3.864], [0.303, 4.186, 9.768], [4.158, 1.514, 9.523]]}}, "structure_relaxed_by_dft": {"cubic_cell_side_angstrom": 11.093, "positions_angstrom": {"Hf": [[0.416, 9.401, 7.4], [1.991, 7.19, 9.34], [4.892, 2.594, 3.87], [10.142, 8.544, 0.326], [10.458, 0.393, 1.725], [10.413, 3.073, 6.589], [7.163, 2.3, 8.514], [5.136, 7.41, 8.199], [3.958, 10.285, 7.747], [2.122, 10.033, 0.128], [5.254, 6.314, 3.127], [0.14, 6.37, 6.126], [4.32, 10.23, 3.364], [2.159, 4.505, 4.326], [8.85, 3.521, 0.146], [5.87, 4.583, 6.114], [7.57, 9.593, 9.185], [7.446, 7.592, 5.699], [8.985, 0.107, 6.684]], "La": [[2.452, 2.46, 1.311], [2.919, 3.961, 7.733], [6.771, 1.158, 1.064], [8.831, 5.422, 3.692], [11.065, 9.01, 3.777], [0.366, 5.685, 1.346], [8.542, 6.143, 8.639], [5.458, 4.599, 10.502], [1.841, 0.89, 5.116], [10.753, 0.881, 9.557], [3.242, 7.867, 5.414], [5.262, 8.499, 0.443]], "O": [[3.755, 10.35, 1.454], [7.302, 0.165, 7.987], [9.44, 4.709, 1.676], [0.974, 8.183, 5.73], [0.518, 7.372, 10.792], [5.702, 1.709, 9.921], [4.705, 2.224, 1.886], [7.811, 9.557, 5.213], [5.318, 6.66, 6.283], [2.087, 10.474, 6.991], [0.345, 7.42, 8.025], [0.331, 3.246, 0.01], [6.866, 10.07, 10.988], [4.373, 0.791, 4.525], [2.782, 2.646, 3.666], [9.704, 10.509, 0.049], [8.261, 0.763, 4.775], [3.757, 5.998, 8.853], [3.386, 2.865, 10.014], [1.545, 5.17, 9.637], [5.371, 9.285, 9.008], [0.426, 0.582, 3.374], [7.064, 7.017, 3.811], [4.041, 1.311, 7.868], [7.262, 8.102, 7.677], [9.963, 7.52, 2.039], [4.774, 9.524, 6.175], [10.833, 1.072, 7.02], [1.037, 0.731, 0.454], [1.011, 9.79, 9.468], [3.165, 8.289, 7.966], [6.541, 2.658, 5.663], [10.178, 4.983, 7.118], [3.958, 3.843, 5.552], [7.007, 3.535, 0.76], [9.431, 7.242, 5.39], [5.25, 6.202, 1.2], [5.909, 4.587, 3.986], [6.459, 10.573, 3.044], [4.771, 8.289, 3.212], [5.55, 3.813, 7.953], [0.38, 3.132, 8.483], [3.438, 0.12, 10.004], [2.51, 9.785, 4.077], [6.961, 2.27, 3.244], [3.435, 6.036, 3.912], [0.625, 9.521, 1.461], [10.03, 4.962, 10.062], [2.033, 5.666, 6.26], [7.648, 4.115, 9.427], [0.28, 5.602, 4.175], [8.572, 1.832, 9.919], [7.621, 5.565, 6.301], [9.089, 10.285, 2.865], [2.011, 4.521, 2.23], [8.636, 2.169, 7.14], [9.233, 1.877, 1.369], [3.056, 8.243, 10.76], [6.215, 6.679, 9.695], [10.439, 10.078, 5.773], [8.719, 8.073, 10.064], [9.112, 3.241, 4.797], [1.092, 3.186, 5.676], [9.591, 10.031, 8.258]], "Si": [[7.768, 2.332, 4.625], [7.832, 10.478, 3.877], [0.309, 4.147, 9.754], [4.128, 1.506, 9.499]]}}, "run_times": ["melt and quench on the learned potential PET-MAD-S 1.6 (with VASP's single points, to correct its pressure), 6 runs (96 to 104 atoms): 3,514 to 8,204 s each on 4 vCPUs (AMD EPYC, Intel Xeon).", "r²SCAN+rVV10 relaxation in VASP, 6 runs (96 to 104 atoms): 455 to 2,684 s each on 16 vCPUs (AMD EPYC).", "r²SCAN response to a field in VASP, 4 runs (96 to 104 atoms): 1,326 to 2,644 s each on 16 vCPUs (AMD EPYC, Intel Xeon).", "r²SCAN+rVV10 force constants in VASP, 4 runs (96 to 104 atoms): 933 to 1,896 s each on 16 vCPUs (AMD EPYC, Intel Xeon).", "r²SCAN+rVV10 elastic constants in VASP, 6 runs (96 to 104 atoms): 1,848 to 3,546 s each on 16 vCPUs (AMD EPYC, Intel Xeon).", "HSE06 levels in VASP, 4 runs (96 to 104 atoms): 407 to 767 s each on 16 vCPUs (AMD EPYC).", "r²SCAN optical spectrum in VASP, 4 runs (96 to 104 atoms): 986 to 3,045 s each on 16 vCPUs (AMD EPYC)."]}